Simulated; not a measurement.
{"formula": "Ba2Sr5CaRh", "space_group": "I4mm", "property": "orbital make-up of the electronic states", "method": {"name": "r²SCAN, with Löwdin's projections of the states", "program": "our DFT code", "known_error": "In our tests on 61 crystals, our DFT code and VASP agreed within 0.05 eV on a centre and 1 point on a share nine times in ten, but another choice of orbitals often changes a share by 10 to 60% of itself, and typically moves a centre by 0.1 eV, or by 0.3 for an early metal's d and 0.7 for a metal's p."}, "notes": ["Our DFT code projects the states on free atoms' orbitals, made orthogonal by Löwdin's method, and our own script averages over energy, so counts and shares are approximate.", "The remaining notes are on the crystal's structure and ground state.", "r²SCAN can give a metal moments that are too large, or that the real one lacks, and can choose the wrong order."], "caution": "Some of these results are doubtful; see the notes after them.", "values": {"filled_shells": null, "shares_at_the_fermi_level_percent": null}, "structure": {"cell": {"a": 8.634, "c": 12.197}, "sites": [["Ba", "4b", 0, 0.5, 0], ["Sr", "2a", 0, 0, 0.0105], ["Sr", "8c", 0.2419, 0.2419, 0.2506], ["Ca", "2a", 0, 0, 0.4817], ["Rh", "2a", 0, 0, 0.2529]], "relaxed_in": "r²SCAN", "starting_structure": "a calculated one from the Alexandria database"}, "ground_state": {"method": "r²SCAN", "program": "our DFT code", "energy_above_hull_meV_per_atom": 16, "magnetic_order": "ferromagnetic", "kind_of_order_is_decided_in_this_method": false}, "notes_on_the_results": {"notes": ["A run for this analysis departs from the ground state's: a moment differs by 0.38 μB. So one of the two isn't converged, or they are in different states. For that reason its figures, which follow, don't count as the crystal's values. Filled states per atom, of the shells that this analysis covers, with their centre, and in brackets their mean energies around the 10% and the 90% mark: Ba 5p, 6.0 electrons at −14.77 eV (−14.81 to −14.73); Rh 4d, 9.2 electrons at −1.86 eV (−1.97 to −1.61). Energies are from the Fermi level, and states are counted down to −12 eV, or −17 for Ba 5p. A shell may have gaps between its marks, and a little weight in a distant band can pull either one far out.", "A run for this analysis departs from the ground state's: a moment differs by 0.38 μB. So one of the two isn't converged, or they are in different states. For that reason its figures, which follow, don't count as the crystal's values. States at the Fermi level, per eV and per atom of each element: Ba 5d 0.954, Sr 4d 0.605, Ca 3d 0.366 and Rh 4d 0.067. So the states there are 28% Ba 5d, 44% Sr 4d, 5% Ca 3d, 1% Rh 4d and 21% in other orbitals. The d shells of Ba, Sr and Ca are wide enough to take in part of their neighbours' states, so their shares can be too high. All the states, of both spins, per eV and atom: 0.758 at the Fermi level. Below it they average 0.927 over 0.3 eV and 0.781 over 1.5 eV, and above it 0.940 and 1.394. Within 1.5 eV of the Fermi level, and averaged over about 0.1 eV, that density is highest (2.09) at +0.95 eV. It is lowest (0.45) at the lower end of that range.", "The remaining notes are on the crystal's structure and ground state.", "The magnetic order is undecided, since a rougher run with opposed spins, which are slight within the atomic spheres, ended near or below parallel spins and wasn't followed up."]}, "run_times": {"this_property": ["Our DFT code, r²SCAN single point with density of states, 8 runs (9 atoms, 11×11×11 k-mesh for the density of states, spin-polarised): from 2.7 min (6×6×6 k-mesh) to 7.8 min (9×9×9 k-mesh) on 16 vCPUs (AMD EPYC), summing to 38 min.", "Of these, the runs added for the analysis of the shells (methods run: r²SCAN) used 4.9 vCPU-hours.", "Of these, the runs added for the analysis of the Fermi level (methods run: r²SCAN) used 5.4 vCPU-hours.", "A calculation may also rest on runs that weren't added for it."]}}